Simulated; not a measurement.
{"formula": "Ca4LaO(BO3)3", "space_group": "Cm", "property": "the elastic constants, and the bulk, shear and Young's moduli", "method": {"name": "small strains, starting from the crystal as relaxed in r²SCAN+D3", "program": "our DFT code", "run_in": "r²SCAN+D3", "as_run": ["Our DFT code strained the relaxed crystal, in r²SCAN+D3."], "in_general": "The cell is strained slightly along each independent direction, its atoms are relaxed, and the elastic constants are read from the stresses, in the ground state's own method and magnetic order. The moduli are Hill's means for a dense polycrystal at 0 K. They say how a perfect crystal gives at first, and nothing of when it yields or breaks. Our DFT code, VASP or ABINIT gives the forces and stresses, and our own scripts fit the constants to them. Outside our DFT code they also relax the atoms, and they correct VASP's stress for its cutoff."}, "notes": ["Our DFT code strained the relaxed crystal, in r²SCAN+D3."], "values": {"bulk_modulus_in_GPa": 105, "shear_modulus_in_GPa": 41, "Young's_modulus_in_GPa": 110}, "structure": {"cell": {"a": 8.121, "b": 15.989, "c": 3.614, "beta": 101.39}, "sites": [["Ca", "4b", 0, 0.1144, 0], ["Ca", "4b", 0.1288, 0.3183, 0.3378], ["La", "2a", 0.3531, 0, 0.6645], ["B", "2a", 0.7412, 0, 0.3764], ["B", "4b", 0.3135, 0.1957, 0.7587], ["O", "2a", 0.1726, 0, 0.0812], ["O", "2a", 0.568, 0, 0.2779], ["O", "4b", 0.1604, 0.1686, 0.5591], ["O", "4b", 0.323, 0.2704, 0.9489], ["O", "4b", 0.3262, 0.4251, 0.4253], ["O", "4b", 0.4564, 0.1483, 0.7625]], "relaxed_in": "r²SCAN+D3", "starting_structure": "a measured one from the Crystallography Open Database"}, "notes_on_the_results": {"notes": ["Elastic constants in GPa (atoms relaxed under strains of about 1%, x along a and y in the plane of a and b): C₁₁ = 161, C₁₂ = 71.4, C₁₃ = 87.5, C₂₂ = 169, C₂₃ = 69.2, C₃₃ = 162, C₄₄ = 32.8, C₅₅ = 40.5, C₆₆ = 50.3, C₁₅ = −2.6, C₂₅ = 0.8, C₃₅ = 5.6, C₄₆ = 6.8.", "A polycrystal, by Hill's mean: bulk modulus 105 GPa, shear modulus 41.4 GPa, Young's modulus 110 GPa, Poisson's ratio 0.33."]}, "run_times": {"this_calculation": ["Our DFT code, r²SCAN+D3 relaxation in a fixed cell for the elastic constants, 9 runs (18 atoms, 81 k-points): from 11 s (5 steps) to 27 s (6 steps) on 16 vCPUs, summing to 2.8 min."]}}